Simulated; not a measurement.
{"material": "amorphous SiO₂/largely crystalline HfO₂ with an oxide layer of 75% Al and 25% Sn", "family": "dipole layers between amorphous silica and largely crystalline hafnia", "design": {"dopant": "Sn", "codopant": "Al", "share": 75}, "added_cations_1e14_per_cm2": {"Al": 5.44, "Sn": 1.81}, "method": "Learned potentials made this structure. NEP89 quenched the two films, and PET-MAD relaxed them, and then, with every mass set to 25 u, melted the middle of the stack at 5000 K, held it at 3200 K for 4.5 ps, cooled it to 1400 K in 9 ps and then to 100 K, and relaxed it. r²SCAN at 500 eV (PAW, Γ point, dipole correction) then relaxed it for up to 12 steps, towards 0.12 eV/Å. Atoms tagged 0 stayed where the potentials put them, and those tagged 2 moved as one body. The undoped stacks' and crystalline oxides' values were calculated beforehand in the DFT code, with the same PAW files. A threshold shift is the vacuum step of a blank, which is the same stack with a layer of HfO₂, less this stack's.", "check_against_measurements": "This method missed its check: for six elements, differences between mean shifts were 0.32 V off, where 0.25 was allowed and predicting no change gives 0.44. That supports a large change's direction, and not its size. The other quantities are unchecked. Measured with Al alone, in other stacks: +40 mV for each 10¹⁴/cm² (Suarez-Segovia et al., IEEE Electron Device Letters), and +0.12 V for 0.56 nm of its oxide (Zheng et al., IEEE Transactions on Electron Devices, 2022). No measured shift was compared for Sn.", "limits": "There is no silicon channel, gate metal or fixed charge, and the layer was put at the interface by hand. The potentials have no explicit long-range electrostatics. PET-MAD's energies favour large dipoles more than r²SCAN's do, so it probably exaggerates differences between layers. The slab's free faces can set its gap. The melt's height is fixed by an assumed volume for each oxide, which the added thickness mostly repeats.", "note": "This is one small glass. Its step scatters from glass to glass by 0.6 to 1.2 V, depending on the layer, so only the mean of many is a prediction. A state's shares are as the DFT code divides it among the atoms, and another division would give other shares.", "zero_of_the_shifts": "The blank only adds HfO₂ to HfO₂, which should shift nothing, yet its vacuum step lies 0.26 ± 0.05 V from that of the stack with no layer, for an unknown cause. So the zero of these shifts is unsure by about that much, and those from the blank were mostly more negative than the measured ones. This layer's mean shift is negative from the blank and positive from the stack with no layer, so the calculation doesn't show which way it moves a threshold.", "threshold_shift_of_all_cells_V": {"mean": -0.05, "standard_error": 0.076, "cells": 117, "mean_from_the_stack_with_no_layer": 0.253}, "r2SCAN": {"vacuum_step_hafnia_less_silica_eV": -2.771, "slab_gap_eV": 3.03, "highest_filled_state_shares": {"O": 0.96, "Si": 0.03, "Hf": 0.0, "Al": 0.0, "Sn": 0.0}, "lowest_empty_state_shares": {"O": 0.56, "Si": 0.02, "Hf": 0.07, "Al": 0.02, "Sn": 0.33}, "threshold_shift_V": 1.182, "largest_force_left_eV_per_angstrom": 0.088, "dopants": {"Al": {"effective_coordination_number": 4.33, "oxygen_bond_angstrom": 1.806, "share_of_its_oxygens_on_Si": 0.25, "share_of_its_oxygens_on_Hf": 0.67}, "Sn": {"effective_coordination_number": 4.59, "oxygen_bond_angstrom": 2.029, "share_of_its_oxygens_on_Si": 0.33, "share_of_its_oxygens_on_Hf": 0.56}}, "Si_O_Si_bridges": 45, "oxygens_on_one_Si": 7, "O_O_bonds": 0}, "structure_from_the_learned_potentials": {"cell_angstrom": [10.5, 10.5, 29.0], "elements": "O Si O O Si O O O O O O O Si Si O O Si Si O O Si O O O O O O Si Si O Si Si O Si Si Si O Si O O O Si Si O O O O O Si Si O O Si Si O O O O O O Si O O O O Si O O O O Si O O O O Hf O O Hf O O O O O O O Hf O O O O O O Hf O O O O Hf O O O Hf Hf O O Hf Hf O O O O O O O O Hf O Hf O Hf Hf O Hf O Hf O Hf O Hf Hf O Hf O O Hf O Hf Hf O O Hf O Hf O O O Al Al O O O O O O O O Al O O Al Al Sn Al Sn", "tags": "111010100010011100000100100111111011000101011111000100100001010010110010122222112211112221212122112212111122211111121222122221212111212122211211111111111111111111111", "positions_angstrom": [[2.266, 5.021, 10.6], [2.5, 7.468, 12.156], [10.162, 1.989, 10.699], [10.174, 3.996, 5.361], [6.241, 0.833, 11.661], [6.128, 1.006, 5.839], [5.628, 1.498, 10.302], [4.032, 7.667, 8.462], [0.287, 7.834, 7.677], [8.171, 8.088, 8.026], [5.158, 0.714, 12.801], [9.475, 1.37, 5.752], [5.433, 10.312, 6.733], [3.057, 3.964, 9.586], [9.97, 8.574, 10.014], [9.412, 10.414, 11.745], [9.619, 8.668, 8.427], [2.504, 10.096, 6.995], [2.319, 4.42, 5.739], [2.261, 8.677, 6.193], [0.765, 8.012, 6.132], [9.451, 8.023, 12.613], [1.303, 0.606, 6.622], [10.314, 9.224, 5.522], [6.849, 9.858, 11.19], [5.412, 8.695, 6.416], [7.575, 3.194, 5.663], [2.008, 2.842, 13.313], [5.018, 7.917, 13.681], [6.791, 7.329, 9.996], [6.058, 8.476, 10.91], [8.826, 1.204, 11.005], [10.272, 4.345, 9.956], [4.936, 7.294, 7.158], [3.506, 4.801, 11.722], [0.667, 3.229, 10.729], [6.409, 2.52, 7.965], [6.594, 1.3, 9.026], [6.242, 6.45, 7.605], [1.973, 2.753, 9.789], [8.523, 5.543, 8.585], [10.186, 9.041, 11.569], [10.264, 0.127, 6.406], [8.107, 1.121, 9.535], [0.886, 3.51, 12.314], [3.441, 8.523, 13.152], [3.348, 3.724, 12.906], [4.621, 9.091, 10.394], [9.132, 2.937, 6.069], [0.816, 5.0, 5.993], [6.099, 10.469, 8.216], [2.422, 7.808, 10.538], [6.217, 2.586, 6.34], [9.75, 4.507, 8.459], [2.06, 1.269, 12.971], [9.269, 3.171, 7.674], [0.504, 5.069, 7.591], [4.152, 6.164, 6.282], [0.719, 6.55, 5.429], [1.245, 9.219, 12.098], [3.755, 4.588, 6.512], [1.748, 3.148, 14.86], [2.544, 9.824, 8.587], [3.454, 4.271, 8.076], [1.381, 6.749, 13.093], [7.463, 6.754, 8.598], [4.413, 4.068, 10.538], [7.612, 1.69, 12.006], [3.888, 0.28, 6.592], [4.923, 3.544, 6.014], [3.33, 8.66, 9.505], [9.679, 10.195, 7.869], [3.822, 0.693, 19.799], [2.73, 2.445, 21.619], [0.004, 2.437, 21.814], [4.134, 7.686, 22.109], [2.762, 0.688, 23.57], [8.014, 0.688, 23.57], [10.211, 0.634, 18.282], [6.517, 7.635, 19.68], [10.498, 5.933, 21.818], [8.008, 4.187, 23.585], [6.378, 6.558, 17.388], [9.037, 4.198, 19.829], [0.173, 6.96, 16.119], [3.732, 6.311, 12.207], [9.381, 4.184, 22.109], [2.758, 4.185, 23.58], [0.323, 0.682, 23.629], [2.828, 3.092, 17.671], [2.721, 5.931, 21.622], [3.43, 9.156, 17.672], [7.971, 5.931, 21.624], [7.664, 5.964, 19.371], [7.98, 2.447, 21.624], [0.004, 9.431, 21.81], [9.085, 0.732, 19.99], [3.861, 7.773, 19.951], [1.471, 2.436, 23.202], [8.01, 7.684, 23.575], [5.956, 9.637, 18.226], [5.569, 7.691, 23.639], [4.62, 4.115, 18.037], [5.017, 7.795, 18.236], [6.61, 0.762, 20.003], [1.154, 9.254, 14.709], [4.134, 4.188, 22.109], [6.722, 2.439, 23.206], [5.25, 9.436, 21.817], [0.025, 4.129, 16.782], [6.532, 4.26, 19.128], [1.294, 0.583, 19.66], [1.306, 4.256, 20.027], [3.838, 4.077, 19.953], [5.545, 4.145, 16.236], [0.319, 7.685, 23.634], [7.625, 2.472, 19.544], [5.574, 0.688, 23.632], [9.386, 7.682, 22.106], [5.567, 4.187, 23.638], [10.316, 7.643, 18.245], [4.14, 0.689, 22.105], [2.758, 7.684, 23.576], [6.718, 5.936, 23.209], [5.255, 2.44, 21.816], [6.946, 2.612, 16.379], [5.247, 5.939, 21.823], [2.415, 9.405, 19.502], [2.728, 9.435, 21.621], [2.189, 2.498, 19.6], [2.412, 5.974, 19.585], [0.912, 9.373, 17.85], [1.47, 9.432, 23.201], [1.298, 7.775, 19.777], [7.98, 9.435, 21.622], [7.635, 9.427, 19.54], [0.316, 4.183, 23.635], [9.391, 0.684, 22.104], [6.72, 9.436, 23.203], [8.937, 9.422, 18.035], [9.067, 7.628, 19.925], [1.466, 5.931, 23.206], [5.647, 2.155, 18.008], [2.127, 10.012, 16.243], [0.385, 2.556, 18.583], [0.84, 5.894, 18.368], [8.57, 6.49, 14.943], [5.159, 0.237, 14.456], [10.49, 4.313, 18.679], [1.025, 1.131, 16.614], [8.365, 1.929, 17.742], [3.807, 5.993, 18.052], [8.912, 6.048, 17.826], [5.901, 7.777, 12.352], [6.293, 1.26, 15.269], [5.532, 9.052, 14.684], [3.412, 0.146, 14.901], [1.33, 2.933, 16.499], [8.038, 4.255, 15.805], [5.153, 6.523, 14.54], [9.472, 5.445, 16.182], [2.227, 10.092, 13.355], [10.439, 7.552, 14.226], [5.293, 0.645, 18.849], [6.695, 5.823, 15.529]]}, "structure_after_r2SCAN": {"cell_angstrom": [10.5, 10.5, 29.0], "elements": "O Si O O Si O O O O O O O Si Si O O Si Si O O Si O O O O O O Si Si O Si Si O Si Si Si O Si O O O Si Si O O O O O Si Si O O Si Si O O O O O O Si O O O O Si O O O O Si O O O O Hf O O Hf O O O O O O O Hf O O O O O O Hf O O O O Hf O O O Hf Hf O O Hf Hf O O O O O O O O Hf O Hf O Hf Hf O Hf O Hf O Hf O Hf Hf O Hf O O Hf O Hf Hf O O Hf O Hf O O O Al Al O O O O O O O O Al O O Al Al Sn Al Sn", "tags": "111010100010011100000100100111111011000101011111000100100001010010110010122222112211112221212122112212111122211111121222122221212111212122211211111111111111111111111", "positions_angstrom": [[2.232, 5.061, 10.582], [2.394, 7.558, 12.151], [10.192, 1.969, 10.596], [10.174, 3.996, 5.361], [6.269, 0.834, 11.665], [6.128, 1.006, 5.839], [5.641, 1.5, 10.314], [4.032, 7.667, 8.462], [0.287, 7.834, 7.677], [8.171, 8.088, 8.026], [5.198, 0.742, 12.823], [9.475, 1.37, 5.752], [5.433, 10.312, 6.733], [3.069, 4.009, 9.591], [9.946, 8.574, 10.019], [9.453, 10.464, 11.75], [9.619, 8.668, 8.427], [2.504, 10.096, 6.995], [2.319, 4.42, 5.739], [2.261, 8.677, 6.193], [0.765, 8.012, 6.132], [9.384, 8.085, 12.603], [1.303, 0.606, 6.622], [10.314, 9.224, 5.522], [6.855, 9.846, 11.219], [5.412, 8.695, 6.416], [7.575, 3.194, 5.663], [1.96, 2.888, 13.288], [4.931, 7.957, 13.647], [6.793, 7.334, 10.004], [6.046, 8.478, 10.904], [8.85, 1.222, 10.964], [10.263, 4.351, 9.958], [4.936, 7.294, 7.158], [3.448, 4.88, 11.721], [0.672, 3.224, 10.683], [6.409, 2.52, 7.965], [6.594, 1.3, 9.026], [6.242, 6.45, 7.605], [2.014, 2.772, 9.8], [8.523, 5.543, 8.585], [10.154, 9.063, 11.549], [10.264, 0.127, 6.406], [8.106, 1.094, 9.522], [0.831, 3.494, 12.274], [3.382, 8.602, 13.138], [3.286, 3.784, 12.894], [4.613, 9.097, 10.394], [9.132, 2.937, 6.069], [0.816, 5.0, 5.993], [6.099, 10.469, 8.216], [2.39, 7.838, 10.521], [6.217, 2.586, 6.34], [9.75, 4.507, 8.459], [2.051, 1.306, 12.976], [9.269, 3.171, 7.674], [0.504, 5.069, 7.591], [4.152, 6.164, 6.282], [0.719, 6.55, 5.429], [1.223, 9.198, 12.104], [3.755, 4.588, 6.512], [1.651, 3.226, 14.819], [2.544, 9.824, 8.587], [3.454, 4.271, 8.076], [1.31, 6.813, 13.136], [7.463, 6.754, 8.598], [4.403, 4.163, 10.567], [7.645, 1.703, 11.978], [3.888, 0.28, 6.592], [4.923, 3.544, 6.014], [3.326, 8.666, 9.494], [9.679, 10.195, 7.869], [3.656, 0.876, 19.764], [2.544, 2.638, 21.58], [-0.182, 2.63, 21.774], [3.948, 7.88, 22.07], [2.576, 0.881, 23.531], [7.828, 0.882, 23.531], [10.052, 0.816, 18.244], [6.34, 7.82, 19.638], [10.312, 6.126, 21.779], [7.822, 4.381, 23.545], [6.183, 6.679, 17.365], [8.867, 4.386, 19.79], [0.015, 7.129, 16.122], [3.621, 6.384, 12.24], [9.195, 4.377, 22.07], [2.572, 4.378, 23.54], [0.137, 0.875, 23.589], [2.68, 3.274, 17.638], [2.535, 6.124, 21.583], [3.275, 9.324, 17.641], [7.785, 6.124, 21.584], [7.489, 6.152, 19.326], [7.794, 2.64, 21.584], [-0.182, 9.625, 21.771], [8.914, 0.915, 19.955], [3.691, 7.964, 19.918], [1.285, 2.629, 23.162], [7.824, 7.878, 23.535], [5.792, 9.822, 18.201], [5.383, 7.884, 23.6], [4.471, 4.326, 17.996], [4.852, 7.971, 18.203], [6.433, 0.941, 19.986], [1.056, 9.37, 14.686], [3.948, 4.381, 22.069], [6.536, 2.632, 23.167], [5.064, 9.629, 21.778], [-0.088, 4.307, 16.755], [6.353, 4.45, 19.128], [1.124, 0.754, 19.637], [1.142, 4.425, 20.008], [3.668, 4.263, 19.916], [5.392, 4.272, 16.206], [0.133, 7.878, 23.595], [7.441, 2.653, 19.511], [5.388, 0.881, 23.592], [9.2, 7.876, 22.067], [5.381, 4.381, 23.598], [10.146, 7.826, 18.206], [3.954, 0.883, 22.066], [2.572, 7.877, 23.537], [6.532, 6.13, 23.17], [5.069, 2.633, 21.777], [6.786, 2.732, 16.366], [5.061, 6.132, 21.784], [2.242, 9.584, 19.458], [2.542, 9.628, 21.582], [2.026, 2.675, 19.559], [2.229, 6.15, 19.55], [0.753, 9.55, 17.806], [1.284, 9.625, 23.162], [1.122, 7.961, 19.738], [7.794, 9.628, 21.582], [7.467, 9.617, 19.499], [0.13, 4.376, 23.596], [9.205, 0.877, 22.064], [6.534, 9.629, 23.164], [8.77, 9.605, 18.0], [8.886, 7.819, 19.889], [1.28, 6.125, 23.166], [5.506, 2.348, 18.014], [1.98, 10.181, 16.21], [0.218, 2.726, 18.572], [0.643, 6.066, 18.374], [8.423, 6.616, 14.923], [5.116, 0.257, 14.467], [10.336, 4.471, 18.659], [0.886, 1.309, 16.599], [8.21, 2.098, 17.727], [3.62, 6.183, 18.025], [8.731, 6.239, 17.784], [5.847, 7.779, 12.348], [6.197, 1.287, 15.343], [5.478, 9.068, 14.672], [3.368, 0.19, 14.924], [1.205, 3.102, 16.453], [7.897, 4.384, 15.835], [5.012, 6.568, 14.519], [9.319, 5.591, 16.17], [2.202, 10.132, 13.344], [10.358, 7.646, 14.212], [5.13, 0.826, 18.824], [6.566, 5.931, 15.505]]}, "run_times": ["melt and quench of 2 cells with the learned potential PET-MAD, 64 runs (165 atoms): 2,051 to 6,573 s each on 4 vCPUs (AMD EPYC, Intel Xeon).", "r²SCAN relaxation, 127 runs (165 atoms): 98 to 1,062 s each on 16 vCPUs (AMD EPYC, Intel Xeon).", "HSE06 single point, 3 runs (165 atoms): 389 to 684 s each on 16 vCPUs (AMD EPYC)."]}